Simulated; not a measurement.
{"formula": "TcP3", "space_group": "Pnma", "property": "orbital make-up of the electronic states", "method": {"name": "r²SCAN, with Löwdin's projections of the states", "program": "our DFT code", "known_error": "In our tests on 61 crystals, our DFT code and VASP agreed within 0.05 eV on a centre and 1 point on a share nine times in ten, but another choice of orbitals often changes a share by 10 to 60% of itself, and typically moves a centre by 0.1 eV, or by 0.3 for an early metal's d and 0.7 for a metal's p."}, "notes": ["Our DFT code projects the states on free atoms' orbitals, made orthogonal by Löwdin's method, and our own script averages over energy, so counts and shares are approximate.", "A shell's centre is the mean energy of the middle 80% of its filled states, over all its element's atoms, and its marks are the means around their 10% and 90% points. Its count includes its share of the bonds, so a formally empty shell has one too.", "Energies are from the valence-band top, and states are counted down to −12 eV, or −17 for P 3p. A shell may have gaps between its marks, so its centre is a mean and needn't be a level. Weight in a distant band can pull a mark far out, and the centre too.", "The shares of the highest filled and the lowest empty state are means over any states that are degenerate with them. Those within 0.3 eV can differ, since a flatter band nearby can outweigh that state.", "The rest of the states lies in shells that aren't named, such as most elements' outer s, or in no orbital, as between the atoms. Most metals' empty p shells aren't projected on, so their neighbours' counts and shares take in part of that weight."], "caution": "The crystal's structure or ground state is in some doubt; see the notes after the results.", "values": {"filled_shells": {"Tc 4d": {"electrons_per_atom": 6.3, "centre_eV": -2.65, "lower_mark_eV": -6.1, "upper_mark_eV": -0.7}, "P 3p": {"electrons_per_atom": 3.3, "centre_eV": -4.69, "lower_mark_eV": -9.9, "upper_mark_eV": -1.8}}, "shares_within_0.3_eV_of_the_valence_band_top_percent": {"Tc 4d": 76, "P 3p": 18, "the rest": 6}, "shares_within_0.3_eV_of_the_conduction_band_bottom_percent": {"Tc 4d": 46, "P 3p": 42, "the rest": 12}, "shares_of_the_highest_filled_state_percent": {"Tc 4d": 89, "P 3p": 8, "the rest": 2}, "shares_of_the_lowest_empty_state_percent": {"P 3p": 55, "Tc 4d": 41, "the rest": 4}}, "structure": {"cell": {"a": 15.386, "b": 3.118, "c": 5.14}, "sites": [["Tc", "4c", 0.1504, 0.25, 0.1501], ["P", "4c", 0.0127, 0.25, 0.3531], ["P", "4c", 0.2934, 0.25, 0.9788], ["P", "4c", 0.3817, 0.25, 0.322]], "relaxed_in": "r²SCAN", "starting_structure": "a calculated one from the Materials Project"}, "ground_state": {"method": "r²SCAN", "program": "our DFT code", "energy_above_hull_meV_per_atom": 0, "magnetic_order": "none"}, "notes_on_the_results": {"notes": ["The remaining notes are on the crystal's structure and ground state.", "Learned potentials relaxed some other structures of this formula and put them higher, and DFT didn't calculate them, so one may still be lower.", "At its size, the gap in r²SCAN is typically 20 to 40% too narrow, by our tests, and can be under half the real one."]}, "run_times": {"this_property": ["Our DFT code, r²SCAN single point with density of states (16 atoms, 162 k-points, 792-point k-mesh for the density of states): 28 s on 16 vCPUs (AMD EPYC)."]}}